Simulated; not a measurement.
{"formula": "Sc3Rh4Ga8", "space_group": "Fm-3m", "property": "Bader charges", "method": {"name": "r²SCAN, with Bader's analysis of the density", "program": "our DFT code", "known_error": "In our tests on over 100 crystals, our DFT code's and VASP's mean charges of an element differed by 0.01 e in the median, and by about 0.3 e at most, in perchlorates, where our DFT code's match a calculation with all the electrons."}, "notes": ["Sites are numbered by element in the order of the structure's list, and are given only where an element's atoms differ by 0.05 e or more.", "A Bader charge is not an oxidation state: in a salt it's usually smaller, and in an alloy it also counts how the atoms share the space.", "Our own script averages the atoms' charges, and gives any maximum of the density on a bond between two like atoms of a non-metal or metalloid to those atoms.", "Electrons between the atoms, as in an electride, count as an atom's unless the density has a maximum there."], "values": {"mean_charges_e": {"Sc": 1.52, "Rh": -1.22, "Ga": 0.04}, "charges_of_unlike_sites_e": {"Rh1": -1.49, "Rh2": -1.07, "Rh3": -1.19, "Ga1": -0.02, "Ga2": 0.1}, "mean_basin_volumes_Å3": {"Sc": 10.6, "Rh": 20.3, "Ga": 15.3}}, "structure": {"cell": {"a": 12.345}, "sites": [["Sc", "24e", 0.2265, 0, 0], ["Rh", "4a", 0, 0, 0], ["Rh", "4b", 0.5, 0.5, 0.5], ["Rh", "24d", 0, 0.25, 0.25], ["Ga", "32f", 0.1473, 0.1473, 0.1473], ["Ga", "32f", 0.373, 0.373, 0.373]], "relaxed_in": "r²SCAN", "starting_structure": "a calculated one from the Alexandria database"}, "ground_state": {"method": "r²SCAN", "program": "our DFT code", "energy_above_hull_meV_per_atom": 36, "magnetic_order": "none"}, "run_times": {"this_property": ["Our DFT code, r²SCAN single point with Bader charges (30 atoms, 6×6×6 k-mesh): 39 s on 16 vCPUs (Intel Xeon)."]}}